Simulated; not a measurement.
{"formula": "La3Co4Sn4", "space_group": "I-43m", "property": "orbital make-up of the electronic states", "method": {"name": "r²SCAN, with Löwdin's projections of the states", "program": "our DFT code", "known_error": "In our tests on 61 crystals, our DFT code and VASP agreed within 0.05 eV on a centre and 1 point on a share nine times in ten, but another choice of orbitals often changes a share by 10 to 60% of itself, and typically moves a centre by 0.1 eV, or by 0.3 for an early metal's d and 0.7 for a metal's p."}, "notes": ["Our DFT code projects the states on free atoms' orbitals, made orthogonal by Löwdin's method, and our own script averages over energy, so counts and shares are approximate.", "A shell's centre is the mean energy of the middle 80% of its filled states, over all its element's atoms, and its marks are the means around their 10% and 90% points. Its count includes its share of the bonds, so a formally empty shell has one too.", "Energies are from the Fermi level, and states are counted down to −12 eV, or −17 for La 5d, Sn 5s and Sn 5p. A shell may have gaps between its marks, so its centre is a mean and needn't be a level. Weight in a distant band can pull a mark far out, and the centre too.", "Densities of states are of both spins, and are converged to about 5%, except beside narrow peaks and in dips. Those at the Fermi level are averaged over about 0.1 eV, so beside a steep edge they take in its tail.", "The rest of the states lies in shells that aren't named, such as most elements' outer s, or in no orbital, as between the atoms. Most metals' empty p shells aren't projected on, so their neighbours' counts and shares take in part of that weight.", "The d shell of La is wide enough to take in part of the neighbours' states, so its weight in the filled states and at the Fermi level can be too high.", "The f shell of La is empty in the free atom, so its count is mixed in from other states, and its weight in the filled states and at the Fermi level depends much on the projection.", "These states are calculated without spin–orbit coupling, which would split Sn 5p.", "The remaining notes are on the crystal's structure and ground state.", "r²SCAN puts the magnetic metals Cr, Fe and Co too low in energy beside many of their compounds, so one that has been made can seem unstable, most of all where that element is among its competing phases.", "r²SCAN can give a metal moments that are too large, or that the real one lacks, and can choose the wrong order."], "caution": "The crystal's structure or ground state is in some doubt; see the notes after the results.", "structure": {"cell": {"a": 7.881}, "sites": [["La", "6b", 0, 0.5, 0.5], ["Co", "8c", 0.1166, 0.1166, 0.1166], ["Sn", "8c", 0.3014, 0.3014, 0.3014]], "relaxed_in": "r²SCAN", "starting_structure": "a calculated one from the Alexandria database"}, "values": {"filled_shells": {"La 5d": {"electrons_per_atom": 2.3, "centre_eV": -2.42, "lower_mark_eV": -6.9, "upper_mark_eV": -0.5}, "La 4f": {"electrons_per_atom": 0.2, "centre_eV": -1.46, "lower_mark_eV": -4.2, "upper_mark_eV": -0.2}, "Co 3d": {"electrons_per_atom": 7.8, "centre_eV": -2.19, "lower_mark_eV": -3.7, "upper_mark_eV": -0.8}, "Sn 5s": {"electrons_per_atom": 1.4, "centre_eV": -7.91, "lower_mark_eV": -8.9, "upper_mark_eV": -4.8}, "Sn 5p": {"electrons_per_atom": 2.9, "centre_eV": -2.78, "lower_mark_eV": -4.7, "upper_mark_eV": -1.0}}, "states_at_the_fermi_level_per_eV_per_atom": 0.43, "mean_states_per_eV_per_atom_in_ranges_from_the_fermi_level": {"−1.5 to 0 eV": 0.95, "−0.3 to 0 eV": 0.45, "0 to 0.3 eV": 0.33, "0 to 1.5 eV": 0.94}, "shares_at_the_fermi_level_percent": {"Co 3d": 44, "La 5d": 29, "Sn 5p": 17, "La 4f": 4, "Sn 5s": 1, "the rest": 5}, "states_at_the_fermi_level_per_eV_per_atom_of_its_element": {"La 5d": 0.45, "La 4f": 0.069, "Co 3d": 0.52, "Sn 5s": 0.014, "Sn 5p": 0.2}}, "ground_state": {"method": "r²SCAN", "program": "our DFT code", "energy_above_hull_meV_per_atom": 170, "magnetic_order": "antiferromagnetic", "kind_of_order_is_decided_in_this_method": false}, "notes_on_the_results": {"notes": ["Within 1.5 eV of the Fermi level the density of states, per eV and atom and averaged over about 0.1 eV, is highest (1.60) at −1.10 eV. It stays above half of that from −2.58 to −0.63 eV, which reaches beyond those 1.5 eV. Within 1.5 eV of the Fermi level it is lowest (0.32) at +0.20 eV.", "The remaining notes are on the crystal's structure and ground state.", "The magnetic order is undecided, since the lowest states are too close to rank with confidence.", "In its magnetic order, a distortion strains the crystal by up to 0.5% and shifts atoms by up to 0.05 Å, which is averaged out in the structure that is given."]}, "run_times": {"this_property": ["Our DFT code, r²SCAN single point with density of states (22 atoms, 5×5×5 k-mesh, 9×9×9 k-mesh for the density of states, spin-polarised): 4.5 min on 16 vCPUs (AMD EPYC)."]}}